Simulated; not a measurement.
{"formula": "Sc2ZrZnN", "space_group": "P4/mmm", "property": "orbital make-up of the electronic states", "method": {"name": "r²SCAN, with Löwdin's projections of the states", "program": "our DFT code", "known_error": "In our tests on 61 crystals, our DFT code and VASP agreed within 0.05 eV on a centre and 1 point on a share nine times in ten, but another choice of orbitals often changes a share by 10 to 60% of itself, and typically moves a centre by 0.1 eV, or by 0.3 for an early metal's d and 0.7 for a metal's p."}, "notes": ["Our DFT code projects the states on free atoms' orbitals, made orthogonal by Löwdin's method, and our own script averages over energy, so counts and shares are approximate.", "A shell's centre is the mean energy of the middle 80% of its filled states, over all its element's atoms, and its marks are the means around their 10% and 90% points. Its count includes its share of the bonds, so a formally empty shell has one too.", "What a shell has below the lowest energy that is counted, as in the 2s bands of N, O and F, is left out, so its count can be short.", "In our tests against measurement (in arXiv:1505.05245 and arXiv:2007.11150), r²SCAN put the d states of Zn and Cd 1.6 to 3.2 eV too high.", "Energies are from the Fermi level, and states are counted down to −12 eV, or −17 for Zn 3d. A shell may have gaps between its marks, so its centre is a mean and needn't be a level. Weight in a distant band can pull a mark far out, and the centre too.", "Densities of states are of both spins, and are converged to about 5%, except beside narrow peaks and in dips. Those at the Fermi level are averaged over about 0.1 eV, so beside a steep edge they take in its tail.", "The rest of the states lies in shells that aren't named, such as most elements' outer s, or in no orbital, as between the atoms. Most metals' empty p shells aren't projected on, so their neighbours' counts and shares take in part of that weight.", "The d shell of Sc is wide enough to take in part of the neighbours' states, so its weight in the filled states and at the Fermi level can be too high."], "values": {"filled_shells": {"Sc 3d": {"electrons_per_atom": 1.8, "centre_eV": -1.95, "lower_mark_eV": -5.2, "upper_mark_eV": -0.4}, "Zr 4d": {"electrons_per_atom": 3.1, "centre_eV": -1.95, "lower_mark_eV": -5.2, "upper_mark_eV": -0.5}, "Zn 3d": {"electrons_per_atom": 9.9, "centre_eV": -6.77, "lower_mark_eV": -6.8, "upper_mark_eV": -6.7}, "N 2p": {"electrons_per_atom": 4.2, "centre_eV": -4.69, "lower_mark_eV": -5.8, "upper_mark_eV": -3.6}}, "states_at_the_fermi_level_per_eV_per_atom": 0.38, "mean_states_per_eV_per_atom_in_ranges_from_the_fermi_level": {"−1.5 to 0 eV": 0.68, "−0.3 to 0 eV": 0.33, "0 to 0.3 eV": 0.41, "0 to 1.5 eV": 0.69}, "shares_at_the_fermi_level_percent": {"Sc 3d": 56, "Zr 4d": 38, "N 2p": 2, "Zn 3d": 1, "the rest": 4}, "states_at_the_fermi_level_per_eV_per_atom_of_its_element": {"Sc 3d": 0.52, "Zr 4d": 0.71, "Zn 3d": 0.017, "N 2p": 0.034}}, "structure": {"cell": {"a": 4.364, "c": 4.453}, "sites": [["Sc", "2e", 0, 0.5, 0.5], ["Zr", "1a", 0, 0, 0], ["Zn", "1c", 0.5, 0.5, 0], ["N", "1b", 0, 0, 0.5]], "relaxed_in": "r²SCAN", "starting_structure": "a calculated one from the Alexandria database"}, "ground_state": {"method": "r²SCAN", "program": "our DFT code", "energy_above_hull_meV_per_atom": 28, "magnetic_order": "none"}, "notes_on_the_results": {"notes": ["Within 1.5 eV of the Fermi level the density of states, per eV and atom and averaged over about 0.1 eV, is highest (1.71) at +1.45 eV. Within 1.5 eV of the Fermi level it is lowest (0.31) at −0.25 eV."]}, "run_times": {"this_property": ["Our DFT code, r²SCAN single point with density of states (5 atoms, 8×8×8 k-mesh, 15×15×15 k-mesh for the density of states): 24 s on 4 vCPUs (AMD EPYC)."]}}